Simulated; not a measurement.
{"formula": "Li2SrI4", "space_group": "C2/m", "property": "band gap", "method": {"name": "HSE06, without phonons or spin–orbit coupling, but for the values that name the coupling", "program": "dft"}, "notes": ["The change that spin–orbit coupling makes to the gap is from HSE06 made self-consistent with it.", "Coordinates of k are in the reciprocal axes of the conventional cell."], "structure": {"cell": {"a": 14.911, "b": 4.768, "c": 7.691, "beta": 103.32}, "sites": [["Li", "4i", 0.3173, 0, 0.4064], ["Sr", "2a", 0, 0, 0], ["I", "4i", 0.1292, 0, 0.411], ["I", "4i", 0.3696, 0, 0.0907]], "relaxed_in": "r²SCAN+rVV10", "starting_structure": "a calculated one from the Alexandria database"}, "values": {"band_gap_eV": 5.04, "gap_type": "indirect", "valence_top_at": "Γ", "conduction_bottom_at": "zone-boundary point k = (1, 0, 0)", "least_direct_gap_eV": 5.08, "least_direct_gap_at": "Γ", "band_gap_with_spin_orbit_eV": 4.76, "least_direct_gap_with_spin_orbit_eV": 4.8}, "ground_state": {"method": "r²SCAN+rVV10", "program": "dft", "energy_above_hull_meV_per_atom": 26, "band_gap_eV": 4.46, "band_gap_with_spin_orbit_eV": 4.2, "magnetic_order": "none"}, "notes_on_the_results": {"on_the_method": {"known_error": "In our tests on ten ionic halides to which it gave 4 to 6 eV, HSE06 was 1.1 to 2.6 eV narrower than the measured band gap."}}, "run_times": {"this_property": ["HSE06 single point with band energies (7 atoms, 25 k-points, bands at 7 k-points): 7 s on 16 vCPUs (AMD EPYC).", "HSE06 single point (7 atoms, 16 k-points): 7 s on 16 vCPUs (AMD EPYC).", "HSE06+SOC single point (7 atoms, 16 k-points): 29 s on 16 vCPUs (AMD EPYC).", "Together these used 11 vCPU-minutes."]}}